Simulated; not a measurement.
{"formula": "BaCdP4O12", "space_group": "P2_1/c", "property": "spin–orbit splittings at the band edges", "method": {"name": "r²SCAN with spin–orbit coupling", "program": "dft", "known_error": "In our tests on 11 semiconductors with no atom heavier than tellurium, r²SCAN's split-off energies were typically 5% under the measured ones (in Carrier and Wei, arXiv:cond-mat/0403409), while its gaps are usually too narrow, and its spin splittings have had only one test against measurement (Sakano et al., arXiv:1205.3005)."}, "notes": ["The bands, and so the gap, were made self-consistent with spin–orbit coupling, with no atom moved.", "The crystal has an inversion, which with time reversal keeps every level twofold, so no band's spins are split.", "The remaining notes are on the crystal's structure and ground state.", "The gap in r²SCAN is typically 20 to 30% too narrow, by our tests."], "values": {"r²SCAN_gap_without_the_coupling_eV": 5.41, "r²SCAN_gap_with_the_coupling_eV": 5.41, "valence_top_at": "Γ", "conduction_bottom_at": "Γ", "valence_spin_splitting_meV": 0, "valence_spin_splitting_coefficient_α_eV_Å": 0, "conduction_spin_splitting_meV": 0, "conduction_spin_splitting_coefficient_α_eV_Å": 0}, "structure": {"cell": {"a": 7.247, "b": 9.256, "c": 16.575, "beta": 115.21}, "sites": [["Ba", "4e", 0.1485, 0.1084, 0.1331], ["Cd", "4e", 0.3463, 0.7311, 0.8424], ["P", "4e", 0.0831, 0.1009, 0.3232], ["P", "4e", 0.2786, 0.7494, 0.0404], ["P", "4e", 0.3096, 0.5193, 0.1736], ["P", "4e", 0.3123, 0.1639, 0.9415], ["O", "4e", 0.0212, 0.7065, 0.2505], ["O", "4e", 0.0751, 0.5077, 0.1556], ["O", "4e", 0.1414, 0.6547, 0.5623], ["O", "4e", 0.1856, 0.0451, 0.8864], ["O", "4e", 0.1991, 0.1814, 0.4161], ["O", "4e", 0.2148, 0.7219, 0.9434], ["O", "4e", 0.2277, 0.0019, 0.3074], ["O", "4e", 0.2997, 0.5937, 0.0851], ["O", "4e", 0.3753, 0.1326, 0.6713], ["O", "4e", 0.3922, 0.1551, 0.0409], ["O", "4e", 0.4258, 0.6096, 0.2539], ["O", "4e", 0.4954, 0.1886, 0.9122]], "relaxed_in": "r²SCAN", "starting_structure": "a calculated one from the Materials Project"}, "ground_state": {"method": "r²SCAN", "program": "dft", "energy_above_hull_meV_per_atom": 0, "magnetic_order": "none"}, "notes_on_the_results": {"notes": ["Without the coupling, neither edge is a threefold level that lies clear of the other bands, so no split-off energy is given."]}, "run_times": {"this_property": ["r²SCAN+SOC single point with band energies (72 atoms, 12 k-points, with a search for the band edges over many further k-points): 76 s on 16 vCPUs (AMD EPYC)."]}}